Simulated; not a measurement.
{"formula": "Rb2Sc2ZrS6", "space_group": "C2/m", "property": "spin–orbit splittings at the band edges", "method": {"name": "r²SCAN with spin–orbit coupling", "program": "dft", "known_error": "In our tests on 11 semiconductors with no atom heavier than tellurium, r²SCAN's split-off energies were typically 5% under the measured ones (in Carrier and Wei, arXiv:cond-mat/0403409), while its gaps are usually too narrow, and its spin splittings have had only one test against measurement (Sakano et al., arXiv:1205.3005)."}, "notes": ["The bands, and so the gap, were made self-consistent with spin–orbit coupling, with no atom moved.", "The crystal has an inversion, which with time reversal keeps every level twofold, so no band's spins are split.", "Coordinates of k are in the reciprocal axes of the conventional cell.", "The remaining notes are on the crystal's structure and ground state.", "The gap in r²SCAN+rVV10 is typically 20 to 30% too narrow, by our tests."], "values": {"r²SCAN_gap_without_the_coupling_eV": 1.88, "r²SCAN_gap_with_the_coupling_eV": 1.85, "valence_top_at": "Γ", "conduction_bottom_at": "zone-boundary point k = (0, 1, 0)", "valence_spin_splitting_meV": 0, "valence_spin_splitting_coefficient_α_eV_Å": 0, "conduction_spin_splitting_meV": 0, "conduction_spin_splitting_coefficient_α_eV_Å": 0}, "structure": {"cell": {"a": 6.486, "b": 11.241, "c": 8.054, "beta": 105.72}, "sites": [["Rb", "4g", 0, 0.1673, 0], ["Sc", "4h", 0, 0.3332, 0.5], ["Zr", "2c", 0, 0, 0.5], ["S", "4i", 0.2706, 0, 0.3171], ["S", "8j", 0.2277, 0.1651, 0.6831]], "relaxed_in": "r²SCAN+rVV10", "starting_structure": "a calculated one from the Alexandria database"}, "ground_state": {"method": "r²SCAN+rVV10", "program": "dft", "energy_above_hull_meV_per_atom": 0, "magnetic_order": "none"}, "notes_on_the_results": {"notes": ["Without the coupling, neither edge is a threefold level that lies clear of the other bands, so no split-off energy is given."]}, "run_times": {"this_property": ["r²SCAN single point, 2 runs (11 atoms): 4 s (40 k-points) and 10 s (180 k-points) on 4 vCPUs (AMD EPYC).", "r²SCAN single point with band energies (11 atoms, 40 k-points, bands at 76 k-points): 8 s on 16 vCPUs (Intel Xeon).", "r²SCAN single point with band energies, 2 runs (11 atoms, 40 k-points): 8 s (bands at 34 k-points) and 15 s (bands at 49 k-points) on 4 vCPUs.", "r²SCAN+SOC single point with band energies (11 atoms, 40 k-points, with a search for the band edges over many further k-points): 8 s on 16 vCPUs (AMD EPYC).", "Together these used 6.7 vCPU-minutes."]}}